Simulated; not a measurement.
{"formula": "Sc3Pd4Ga", "space_group": "P4/mmm", "property": "orbital make-up of the electronic states", "method": {"name": "r²SCAN, with Löwdin's projections of the states", "program": "our DFT code", "known_error": "In our tests on 61 crystals, our DFT code and VASP agreed within 0.05 eV on a centre and 1 point on a share nine times in ten, but another choice of orbitals often changes a share by 10 to 60% of itself, and typically moves a centre by 0.1 eV, or by 0.3 for an early metal's d and 0.7 for a metal's p."}, "notes": ["Our DFT code projects the states on free atoms' orbitals, made orthogonal by Löwdin's method, and our own script averages over energy, so counts and shares are approximate.", "A shell's centre is the mean energy of the middle 80% of its filled states, over all its element's atoms, and its marks are the means around their 10% and 90% points. Its count includes its share of the bonds, so a formally empty shell has one too.", "Energies are from the Fermi level, and states are counted down to −12 eV, or −17 for Sc 3d, Ga 4s and Ga 4p. A shell may have gaps between its marks, so its centre is a mean and needn't be a level. Weight in a distant band can pull a mark far out, and the centre too.", "Densities of states are of both spins, and are converged to about 5%, except beside narrow peaks and in dips. Those at the Fermi level are averaged over about 0.1 eV, so beside a steep edge they take in its tail.", "The rest of the states lies in shells that aren't named, such as most elements' outer s, or in no orbital, as between the atoms. Most metals' empty p shells aren't projected on, so their neighbours' counts and shares take in part of that weight.", "The d shell of Sc is wide enough to take in part of the neighbours' states, so its weight in the filled states and at the Fermi level can be too high."], "structure": {"cell": {"a": 4.575, "c": 6.47}, "sites": [["Sc", "1a", 0, 0, 0], ["Sc", "1b", 0, 0, 0.5], ["Sc", "1c", 0.5, 0.5, 0], ["Pd", "4i", 0, 0.5, 0.2546], ["Ga", "1d", 0.5, 0.5, 0.5]], "relaxed_in": "r²SCAN", "starting_structure": "a calculated one from the Alexandria database"}, "values": {"filled_shells": {"Sc 3d": {"electrons_per_atom": 1.7, "centre_eV": -2.64, "lower_mark_eV": -4.8, "upper_mark_eV": -0.3}, "Pd 4d": {"electrons_per_atom": 9.3, "centre_eV": -3.7, "lower_mark_eV": -4.7, "upper_mark_eV": -2.4}, "Ga 4s": {"electrons_per_atom": 1.3, "centre_eV": -6.78, "lower_mark_eV": -8.3, "upper_mark_eV": -1.6}, "Ga 4p": {"electrons_per_atom": 2.5, "centre_eV": -3.17, "lower_mark_eV": -5.4, "upper_mark_eV": -0.5}}, "states_at_the_fermi_level_per_eV_per_atom": 0.54, "mean_states_per_eV_per_atom_in_ranges_from_the_fermi_level": {"−1.5 to 0 eV": 0.46, "−0.3 to 0 eV": 0.53, "0 to 0.3 eV": 0.59, "0 to 1.5 eV": 0.87}, "shares_at_the_fermi_level_percent": {"Sc 3d": 45, "Pd 4d": 18, "Ga 4p": 11, "Ga 4s": 2, "the rest": 24}, "states_at_the_fermi_level_per_eV_per_atom_of_its_element": {"Sc 3d": 0.64, "Pd 4d": 0.2, "Ga 4s": 0.077, "Ga 4p": 0.48}}, "ground_state": {"method": "r²SCAN", "program": "our DFT code", "energy_above_hull_meV_per_atom": 50, "magnetic_order": "none"}, "notes_on_the_results": {"notes": ["Within 1.5 eV of the Fermi level the density of states, per eV and atom and averaged over about 0.1 eV, is highest (1.15) at +0.95 eV. Within 1.5 eV of the Fermi level it is lowest (0.25) at the lower end of that range."]}, "run_times": {"this_property": ["Our DFT code, r²SCAN single point with density of states (8 atoms, 384 k-points, 1,960-point k-mesh for the density of states): 39 s on 4 vCPUs (AMD EPYC)."]}}